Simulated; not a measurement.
{"formula": "CaNi12", "space_group": "I4/mmm", "property": "relaxed structure and formation energy", "method": {"name": "r²SCAN", "program": "dft", "known_error": "On magnetic metals in our tests, it missed measured formation enthalpies by 0.08 eV per atom and volumes by 2% on average. Its competing phases and elements may have used any of our builds. Put on one zero, their energies agreed within 0.13 meV per atom in nine of ten, but about one magnetic run in fifty ended in another state."}, "notes": ["A learned potential took the relaxation's first steps, and DFT finished it. No distortion of lower symmetry was looked for, except any that an order of spins or orbitals brings, so the crystal may be unstable against one.", "The hull is built from a list of measured and predicted phases of these elements, in the same method. Most of those were relaxed by a learned potential and then loosely by DFT, which in a few left the potential's cell as it was.", "In our tests the cohesive energies of 22 transition metals missed by 0.4 eV per atom on average, and a compound carries its elements' errors in proportion.", "The states at the Fermi level are averaged over about 0.1 eV.", "A label such as Ni1 counts that element's sites, in the structure's order.", "The formation energy is relative to fcc Ca and ferromagnetic fcc Ni.", "Our list of phases has no other structure of this formula, so none was compared.", "r²SCAN can give a metal moments that are too large, or that the real one lacks, and can choose the wrong order."], "values": {"formation_energy_eV_per_atom": 0.007, "energy_above_hull_meV_per_atom": 43, "cohesive_energy_eV_per_atom": 4.45, "band_gap_eV": 0.0, "states_at_fermi_level_per_eV_per_atom": 1.21, "unenhanced_sommerfeld_coefficient_mJ_per_K2_per_mol_of_atoms": 2.86, "density_g_per_cm3": 8.0, "volume_Å3_per_atom": 11.89, "magnetic_order": "ferromagnetic", "kind_of_order_is_decided_in_this_method": true, "net_moment_μB_per_formula_unit": 7.93, "dimensions_of_bonding": 3, "is_polar": false, "nearest_neighbours_Å": {"Ni–Ni": 2.32, "Ca–Ni": 2.91}, "neighbours": {"Ca": "20 Ni (4 at 2.91, 8 at 2.97 and 8 at 3.11 Å)", "Ni1": "10 Ni (2 at 2.32, 4 at 2.35 and 4 at 2.50 Å) and 2 Ca at 3.11 Å [icosahedron]", "Ni2": "13 Ni (9 at 2.35 to 2.54 and 4 at 2.85 Å) and 1 Ca at 2.91 Å", "Ni3": "10 Ni at 2.35 to 2.63 Å and 2 Ca at 2.97 Å [distorted icosahedron]"}, "lowest_mixture_of_other_formulas": [{"formula": "Ni", "share_of_atoms": 0.654}, {"formula": "Ca2Ni7", "space_group": "R-3m", "share_of_atoms": 0.346, "formation_energy_eV_per_atom": -0.105, "structure_is_from": "the Materials Project"}], "energy_above_that_mixture_meV_per_atom": 43}, "structure": {"cell": {"a": 8.169, "c": 4.633}, "sites": [["Ca", "2a", 0, 0, 0], ["Ni", "8f", 0.25, 0.25, 0.25], ["Ni", "8i", 0.3564, 0, 0], ["Ni", "8j", 0.2722, 0.5, 0]], "relaxed_in": "r²SCAN", "before_relaxation": {"source": "a calculated one from the Alexandria database", "space_group": "I4/mmm", "cell": {"a": 8.231, "c": 4.698}, "sites": [["Ca", "2a", 0, 0, 0], ["Ni", "8f", 0.25, 0.25, 0.25], ["Ni", "8i", 0.3556, 0, 0], ["Ni", "8j", 0.273, 0.5, 0]]}}, "notes_on_the_results": {"notes": ["The relaxed crystal is itself among the listed phases, one from Alexandria."]}, "run_times": {"relaxation_and_ground_state": ["The learned potential PET-OMat, first guess at the structure, which DFT may not use (13 atoms): 8 s on 4 vCPUs (Intel Xeon).", "r²SCAN single point, 2 runs (13 atoms, spin-polarised): 9 s (81 k-points) and 48 s (648 k-points) on 4 vCPUs (AMD EPYC 9R45).", "r²SCAN relaxation (13 atoms, 256 k-points, spin-polarised, 5 steps): 25 s on 4 vCPUs (AMD EPYC 9R45).", "r²SCAN single point, 5 runs (13 atoms, 320 k-points, light settings): from 12 s to 28 s (spin-polarised) on 4 vCPUs (AMD EPYC), summing to 1.9 min.", "r²SCAN single point, 11 runs (spin-polarised): from 23 s (26 atoms, 160 k-points, light settings) to 45 s (26 atoms, 300 k-points) on 16 vCPUs (AMD EPYC), summing to 5.9 min.", "r²SCAN single point, 5 runs (13 atoms, 320 k-points, spin-polarised, light settings): 56 s to 2.6 min each on 16 vCPUs (AMD EPYC), summing to 7.2 min.", "r²SCAN single point (13 atoms, 320 k-points, spin-polarised, light settings): 3.0 min on 32 vCPUs (AMD EPYC).", "r²SCAN single point, with its SCF unconverged (13 atoms, 320 k-points, spin-polarised, light settings): 8.9 min on 16 vCPUs (AMD EPYC).", "r²SCAN relaxation, 2 runs (26 atoms, 128 k-points, spin-polarised, 5 steps): 35 to 38 s each on 16 vCPUs (AMD EPYC).", "r²SCAN single point with band energies (13 atoms, 648 k-points, bands at 145 k-points, spin-polarised): 1.7 min on 4 vCPUs (Intel Xeon Platinum 8488C).", "Together these used 8.1 vCPU-hours."]}}